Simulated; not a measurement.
{"formula": "Ti2Fe2Co2GaAl", "space_group": "P-4m2", "property": "orbital make-up of the electronic states", "method": {"name": "r²SCAN, with Löwdin's projections of the states", "program": "our DFT code", "known_error": "In our tests on 61 crystals, our DFT code and VASP agreed within 0.05 eV on a centre and 1 point on a share nine times in ten, but another choice of orbitals often changes a share by 10 to 60% of itself, and typically moves a centre by 0.1 eV, or by 0.3 for an early metal's d and 0.7 for a metal's p."}, "notes": ["Our DFT code projects the states on free atoms' orbitals, made orthogonal by Löwdin's method, and our own script averages over energy, so counts and shares are approximate.", "A shell's centre is the mean energy of the middle 80% of its filled states, over all its element's atoms, and its marks are the means around their 10% and 90% points. Its count includes its share of the bonds, so a formally empty shell has one too.", "Energies are from the valence-band top, and states are counted down to −12 eV, or −17 for Ti 3d, Ga 4s, Ga 4p and Al 3p. A shell may have gaps between its marks, so its centre is a mean and needn't be a level. Weight in a distant band can pull a mark far out, and the centre too.", "The shares of the highest filled and the lowest empty state are means over any states that are degenerate with them. Those within 0.3 eV can differ, since a flatter band nearby can outweigh that state.", "The rest of the states lies in shells that aren't named, such as most elements' outer s, or in no orbital, as between the atoms. Most metals' empty p shells aren't projected on, so their neighbours' counts and shares take in part of that weight.", "The remaining notes are on the crystal's structure and ground state.", "r²SCAN puts the magnetic metals Cr, Fe and Co too low in energy beside many of their compounds, so one that has been made can seem unstable, most of all where that element is among its competing phases.", "In an intermetallic compound, boride, carbide or silicide of a transition metal, the gap in r²SCAN can be too wide as well as too narrow."], "values": {"filled_shells": {"Ti 3d": {"electrons_per_atom": 2.9, "centre_eV": -2.47, "lower_mark_eV": -4.9, "upper_mark_eV": -1.1}, "Fe 3d": {"electrons_per_atom": 7.1, "centre_eV": -1.66, "lower_mark_eV": -3.4, "upper_mark_eV": -0.8}, "Co 3d": {"electrons_per_atom": 7.9, "centre_eV": -2.16, "lower_mark_eV": -3.6, "upper_mark_eV": -1.0}, "Ga 4s": {"electrons_per_atom": 1.2, "centre_eV": -7.73, "lower_mark_eV": -9.2, "upper_mark_eV": -3.7}, "Ga 4p": {"electrons_per_atom": 2.7, "centre_eV": -3.64, "lower_mark_eV": -5.8, "upper_mark_eV": -1.4}, "Al 3p": {"electrons_per_atom": 2.6, "centre_eV": -3.48, "lower_mark_eV": -5.7, "upper_mark_eV": -1.3}}, "shares_within_0.3_eV_of_the_valence_band_top_percent": {"Fe 3d": 33, "Ti 3d": 31, "Co 3d": 26, "Al 3p": 2, "Ga 4p": 1, "the rest": 8}, "shares_within_0.3_eV_of_the_conduction_band_bottom_percent": {"Fe 3d": 45, "Co 3d": 39, "Ti 3d": 10, "Ga 4p": 2, "Al 3p": 2, "the rest": 2}, "shares_of_the_highest_filled_state_percent": {"Ti 3d": 41, "Fe 3d": 27, "Co 3d": 22, "the rest": 10}, "shares_of_the_lowest_empty_state_percent": {"Fe 3d": 52, "Co 3d": 45, "Ti 3d": 3}}, "structure": {"cell": {"a": 4.072, "c": 5.76}, "sites": [["Ti", "1a", 0, 0, 0], ["Ti", "1c", 0.5, 0.5, 0.5], ["Fe", "2g", 0, 0.5, 0.2512], ["Co", "2g", 0, 0.5, 0.7483], ["Ga", "1b", 0.5, 0.5, 0], ["Al", "1d", 0, 0, 0.5]], "relaxed_in": "r²SCAN", "starting_structure": "a calculated one from the Open Quantum Materials Database"}, "ground_state": {"method": "r²SCAN", "program": "our DFT code", "energy_above_hull_meV_per_atom": 36, "magnetic_order": "none"}, "run_times": {"this_property": ["Our DFT code, r²SCAN single point with density of states (8 atoms, 245 k-points, 1,960-point k-mesh for the density of states): 57 s on 4 vCPUs (AMD EPYC)."]}}